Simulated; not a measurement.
{"formula": "(NH4)2NaRh(NO2)6", "space_group": "Fm-3", "property": "Bader charges", "method": {"name": "r²SCAN, with Bader's analysis of the density", "program": "our DFT code", "known_error": "In our tests on over 100 crystals, our DFT code's and VASP's mean charges of an element differed by 0.01 e in the median, and by about 0.3 e at most, in perchlorates, where our DFT code's match a calculation with all the electrons."}, "notes": ["Sites are numbered by element in the order of the structure's list, and are given only where an element's atoms differ by 0.05 e or more.", "A Bader charge is not an oxidation state: in a salt it's usually smaller, and in an alloy it also counts how the atoms share the space.", "Our own script averages the atoms' charges, and gives any maximum of the density on a bond between two like atoms of a non-metal or metalloid to those atoms.", "The remaining notes are on the crystal's structure and ground state.", "In our tests on compounds of Rh, Ir, Pd, Pt or Au with oxygen or a halogen, the gap in r²SCAN was typically 30 to 50% narrower than HSE06's, which may itself be too wide."], "values": {"mean_charges_e": {"Na": 0.91, "Rh": 1.18, "N": 0.08, "H": 0.5, "O": -0.56}, "charges_of_unlike_sites_e": {"N1": -1.1, "N2": 0.47}, "mean_basin_volumes_Å3": {"Na": 9.6, "Rh": 12.4, "N": 8.7, "H": 2.6, "O": 14.8}}, "structure": {"cell": {"a": 10.509}, "sites": [["Na", "4a", 0, 0, 0], ["Rh", "4b", 0.5, 0.5, 0.5], ["N", "8c", 0.25, 0.25, 0.25], ["N", "24e", 0.3039, 0, 0], ["H", "32f", 0.306, 0.306, 0.306], ["O", "48h", 0, 0.1018, 0.2451]], "relaxed_in": "r²SCAN", "starting_structure": "a calculated one from the Materials Project"}, "ground_state": {"method": "r²SCAN", "program": "our DFT code", "energy_above_hull_meV_per_atom": 185, "magnetic_order": "none"}, "run_times": {"this_property": ["Our DFT code, r²SCAN single point with Bader charges (30 atoms, 5×5×5 k-mesh): 14 s on 4 vCPUs (AMD EPYC)."]}}